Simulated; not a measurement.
{"formula": "FeIr6Zn", "space_group": "P4/mmm", "property": "electric field gradients and quadrupole couplings", "method": {"name": "r²SCAN", "program": "dft", "known_error": "These runs use the DFT code's usual PAW data, as the ground state did."}, "notes": ["The gradients are for atoms at rest. Vzz is the tensor's principal value of largest size. A coupling is the size of eQVzz/h, for the isotope's tabulated quadrupole moment Q (Stone, IAEA, INDC(NDS)-0833, 2021). A site's number counts its element's sites in the structure's order.", "Spin–orbit coupling is left out, which can move the gradients at and beside Ir. In our tests it moved some heavy elements' by next to nothing, and Bi's in Bi₂Se₃ by over half.", "The remaining notes are on the crystal's structure and ground state.", "r²SCAN puts the magnetic metals Cr, Fe and Co too low in energy beside many of their compounds, so one that has been made can seem unstable, most of all where that element is among its competing phases.", "r²SCAN can give a metal moments that are too large, or that the real one lacks, and can choose the wrong order."], "caution": "Some of these results are doubtful; see the notes after them.", "structure": {"cell": {"a": 3.821, "c": 7.631}, "sites": [["Fe", "1a", 0, 0, 0], ["Ir", "1c", 0.5, 0.5, 0], ["Ir", "1d", 0.5, 0.5, 0.5], ["Ir", "4i", 0, 0.5, 0.2458], ["Zn", "1b", 0, 0, 0.5]], "relaxed_in": "r²SCAN", "starting_structure": "a calculated one from the Alexandria database"}, "values": {"sites": {"Fe": {"Vzz_1e21_V_per_m2": -0.66, "asymmetry": 0.04}, "Ir1": {"Vzz_1e21_V_per_m2": -4.76, "asymmetry": 0.06, "Vzz_axis": "along c", "isotope": "191Ir", "quadrupole_coupling_size_MHz": 94.0, "highest_NQR_line_MHz": 47.0}, "Ir2": {"Vzz_1e21_V_per_m2": -10.6, "asymmetry": 0.07, "Vzz_axis": "along c", "isotope": "191Ir", "quadrupole_coupling_size_MHz": 209, "highest_NQR_line_MHz": 105}, "Ir3": {"Vzz_1e21_V_per_m2": -8.53, "asymmetry": 0.13, "Vzz_axis": "at right angles to c", "isotope": "191Ir", "quadrupole_coupling_size_MHz": 168, "highest_NQR_line_MHz": 84.4}, "Zn": {"Vzz_1e21_V_per_m2": 0.71, "asymmetry": 0.22, "isotope": "67Zn", "quadrupole_coupling_size_MHz": 2.11, "highest_NQR_line_MHz": 0.627}}}, "ground_state": {"method": "r²SCAN", "program": "dft", "energy_above_hull_meV_per_atom": 99, "magnetic_order": "antiferromagnetic"}, "notes_on_the_results": {"notes": ["At Ir1, a coarser mesh of k-points changes the gradient by 11%.", "At Ir2, a coarser mesh of k-points changes the gradient by 5%.", "By Löwdin's projections in the DFT code, Ir1's d orbitals hold 7.96 electrons, and dxy + dx²−y² − (dxz + dyz)/2 − dz² is +0.12, with z along the axis of Vzz; Ir2's d orbitals hold 8.07 electrons, and dxy + dx²−y² − (dxz + dyz)/2 − dz² is +0.13, with z along the axis of Vzz; Ir3's d orbitals hold 8.01 electrons, and dxy + dx²−y² − (dxz + dyz)/2 − dz² is +0.12, with z along the axis of Vzz. These counts move charge from anions to cations, so they compare only between sites with like neighbours, and to about 0.03 electron. A positive imbalance makes Vzz more positive, but uneven p orbitals, which aren't counted, often outweigh it.", "The gradient at Ir1, Ir2 and Ir3 is less sure than the known error says.", "At Fe and Zn, a coarser mesh of k-points may change the gradient by up to a quarter, or by 0.04 × 10²¹ V/m² where it is small.", "The gradients are those of the magnetic state, whose order, uneven filling of the orbitals or slight distortion can give a site a gradient or an asymmetry that the structure's symmetry forbids. Where it makes a site's atoms differ, the largest is given. Vzz runs from −8.53 to −7.42 at Ir3. An NQR line leaves out the hyperfine field of that order, which would split it."]}, "run_times": {"this_property": ["r²SCAN single point with electric field gradients (16 atoms, 792 k-points, spin-polarised): 94 s on 16 vCPUs (Intel Xeon).", "r²SCAN single point with electric field gradients on a coarser k-mesh as a check (16 atoms, 400 k-points, spin-polarised): 54 s on 16 vCPUs (Intel Xeon).", "r²SCAN single point (16 atoms, 400 k-points, spin-polarised): 24 s on 16 vCPUs (AMD EPYC).", "Together these used 46 vCPU-minutes."]}}